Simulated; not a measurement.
{"stack_from_the_bottom_up": "Cu(111) | 7 atomic planes of Ta-terminated rock-salt TaN(111) | Cu(111)", "subject": "The electrical resistance and the adhesion of a thin crystalline layer between two conductors, as at the floor of a via in a chip's wiring.", "series": ["Conductors on both sides of 7 atomic planes of Ta-terminated rock-salt TaN(111) (what changes is the conductor, and with it the match of the lattices)", "Cu(111) | 7 atomic planes of Ta-terminated rock-salt TaN(111) | another conductor (what changes is that conductor, and with it the match of the lattices)", "Films of Ta-terminated rock-salt TaN(111) between two crystals of Cu(111) (what changes is the film's thickness)", "Liners between two crystals of Cu(111) (what changes is the liner, which is one sheet, a film of about 1 nm, or a few such films)"], "method": {"structure": "Plane-wave PAW r²SCAN in our DFT code, at 0 K, with a smooth cutoff centred on 510 eV and no spin–orbit coupling. The slab has 192 atoms and 73 Å², with vacuum beyond it and a dipole correction. Its crystals share one plane lattice, at which each bulk was relaxed along the normal. Each lead's outer planes keep that bulk's spacing, and the upper ones move as one block. The rest was relaxed with 12 k-points in the plane and 0.2 eV of Gaussian smearing, without spin.", "search": "The learned potentials PET-MAD-XS and PET-MAD proposed forms, in 360 relaxations and short anneals. Those varied each crystal's translation and twin, and the number of each lead's atoms at its face (by whole formula units), which come from or go to its bulk. 2 of 2 independent searches ended within 0.01 J/m² of PET-MAD's lowest. r²SCAN relaxed 5 forms, and the lowest that kept both leads' crystals whole is given, whose start PET-MAD had put 0.04 J/m² over its own. The faces, their terminations and orientation, and the repeat were chosen, and not searched. The interfaces were kept sharp, so mixing and reaction weren't tried. A separate search, which let N move, follows the structure.", "resistance": "Landauer transmission at zero bias between two semi-infinite perfect crystals, from plane-wave PAW DFT in our DFT code, in r²SCAN, PBEsol and LAK (the meta-GGA of Lebeda, Aschebrock and Kümmel), all on one structure. The junction's potential comes from a slab of 322 atoms, with about 15 Å or more of each crystal, k-points that span 38 Å or more, a Gaussian smearing of 0.1 eV and no search for lower electronic states. Each crystal's potential comes from a bulk run of its own. The plane waves fade out smoothly around 510 eV in r²SCAN, 480 eV in PBEsol and 570 eV in LAK. The conductance per area, G, is averaged over the electrons' energies at 300 K, with the atoms at rest, and is summed over 74 inequivalent k-points in r²SCAN, on a fixed mesh of 12×12. With G₁ and G₂ the perfect crystals' ballistic conductances, the specific resistance is 1/G − (1/G₁ + 1/G₂)/2, a formula that takes the arriving electrons' directions to be randomised. 1 fΩ m² is 10⁻¹⁵ Ω m².", "adhesion": "The work of adhesion parts two materials. A bare lead is left with a perfect, pure face, for which any atoms come from or go to its bulk, and a film stays on its other side. Each half keeps the stack's plane lattice, and was shaken and relaxed by r²SCAN, with no search for reconstructions. The energies are single points with 24 k-points and 0.15 eV of smearing, extrapolated to none, each with a search for lower electronic states, which tries other magnetic orders in r²SCAN only. PBEsol and RPBE use r²SCAN's structures, scaled evenly to their own mean volume of the two leads."}, "checks_and_errors": {"resistance": "This method missed its lab check. On sharp joins of 27 pairs of elemental metals, the main method differed from the resistances measured in cold, mostly sputtered multilayers by a factor of 1.8 on average, with 16 too high, and several off by over threefold. A magnet counted by a quarter of the sum of its two spins' resistances. Without the 4 pairs that mix most in those samples the mean factor was 1.6. Where two pairs' measurements differ by over 75%, it ordered them rightly 83% of the time. Through a layer of h-BN it was many orders of magnitude under the one measurement, whose transferred sheet may not have been in clean contact. We found no usable measurement for a conducting liner, a residue or a compound's join. As a second code, SIESTA with TBtrans repeated 88 of our smaller junctions in PBEsol, on the same structures and by the same formula. Of those, 53 had a liner or residue, and 81 were drawn at random. It gave no result on 2 more. It hadn't finished 2 more. Our DFT code's whole resistance differed from SIESTA's by a median 1.9%, and by at most 17%.", "adhesion": "Works of adhesion missed our lab check, on 12 similar pairs, nearly all with Cu. Clean cells at 0 K differed from the measurements, most of which were made hot, by 99% of their size on average (10 too high).", "our_tests_of_these_stacks": "In 12 stacks, longer leads with refined k-points moved the resistance by under 4%, but by 9% through graphene. In eight, denser k-points moved the work by under 1%. Relaxing 4 Å more of each lead moved the work by up to 3%, and the resistance by up to 4% in six joins and by 5, 9 and 21% through three crystalline films. In 11 such stacks drawn at random, a search of twice the effort from another seed found a form over 0.01 J/m² lower once, by 0.08 J/m². The match matters more: Mo(001) | TiN(001) | Mo(001) had about three times the resistance and twice the adhesion with Mo[100] along TiN[110], atom for atom, as with their cube axes aligned, at 8:9 cells.", "limits": "The film has no vacancies or grain boundaries, and its atoms are at rest, so it lacks a real film's own resistivity, and its resistance needn't rise with its thickness. A real liner is often amorphous, off its formula or oxidised. A small repeat has no widely spaced misfit dislocations, and fixes the crystals' orientation and strain. The given work keeps TaN's Ta face ideal, both in the stack and bare, though the bare face is only a local minimum. "}, "layers_in_r²SCAN": {"lower Cu": {"crystal": "fcc", "surface_cells": 13, "principal_strains_in_the_plane_percent": [0.8, 0.8], "strain_along_the_normal_percent": -0.5}, "TaN": {"crystal": "rock salt", "surface_cells": 9, "principal_strains_in_the_plane_percent": [-1.5, -1.5], "height_from_its_lowest_atom_to_its_highest_A": 8.31, "mean_and_largest_distance_of_an_atom_from_its_crystal's_site_A": [0.18, 0.44], "least_angle_between_its_closest_rows_of_metal_atoms_and_those_of_the_crystal_below_deg": 14}, "upper Cu": {"crystal": "fcc", "surface_cells": 13, "principal_strains_in_the_plane_percent": [0.8, 0.8], "strain_along_the_normal_percent": -0.5, "least_angle_between_its_closest_rows_of_metal_atoms_and_those_of_the_crystal_below_deg": 14, "orientation": "the lower lead's"}, "atoms_added_to_the_lower_and_the_upper_lead's_perfect_face": [-1, 0]}, "resistance": {"by_method": {"r²SCAN": {"specific_resistance_fOhm_m2": 2.15, "conductance_per_fOhm_m2": 0.3279, "perfect_crystal's_ballistic_conductance_per_fOhm_m2": 1.11, "percent_of_channels_reflected": 70.5, "change_in_the_resistance_on_every_other_k_point_percent": 1.1}, "PBEsol": {"specific_resistance_fOhm_m2": 2.08, "conductance_per_fOhm_m2": 0.3361, "perfect_crystal's_ballistic_conductance_per_fOhm_m2": 1.11, "percent_of_channels_reflected": 69.8, "change_in_the_resistance_on_every_other_k_point_percent": 0.6}, "LAK": {"specific_resistance_fOhm_m2": 2.22, "conductance_per_fOhm_m2": 0.3206, "perfect_crystal's_ballistic_conductance_per_fOhm_m2": 1.11, "percent_of_channels_reflected": 71.2, "change_in_the_resistance_on_every_other_k_point_percent": 1.4}}, "range_across_methods_as_percent_of_their_mean": 6.8, "what_it_adds_to_a_via_of_10_by_10_nm_in_r²SCAN_ohm": 21.5}, "adhesion": {"lower Cu | TaN": {"work_of_adhesion_J_m2": {"r²SCAN": 4.03, "PBEsol": 4.27, "RPBE": 3.27}, "work_functions_of_the_parted_faces_in_r²SCAN_eV": {"lower half": 4.82, "upper half": 4.98}}, "TaN | upper Cu": {"work_of_adhesion_J_m2": {"r²SCAN": 4.02, "PBEsol": 4.31, "RPBE": 3.26}, "work_functions_of_the_parted_faces_in_r²SCAN_eV": {"lower half": 4.97, "upper half": 4.82}}}, "other_low_forms": [{"upper_lead's_orientation": "turned by 180° about the normal from the given form's", "r²SCAN_energy_over_the_given_form_J_m2": 0.001, "atoms_added_to_the_lower_and_the_upper_lead's_perfect_face": [0, 0], "r²SCAN_specific_resistance_fOhm_m2": 1.98}], "bonds_and_charges_in_r²SCAN": {"lower Cu | TaN": {"spacing_of_the_two_first_layers_A": 2.11, "their_ranges_of_heights_A": [0.14, 0.63], "pairs_of_the_two_materials": {"Cu-N": {"shortest_A": 3.28}, "Cu-Ta": {"shortest_A": 2.55, "within_3.32_A": {"per_nm2": 49.3, "mean_A": 2.78}}}, "atoms_at_the_interface": {"lower Cu": {"Cu": {"atoms": 12, "mean_bader_charge_e": -0.3}}, "TaN": {"Ta": {"atoms": 9, "mean_bader_charge_e": 1.31}}}}, "TaN | upper Cu": {"spacing_of_the_two_first_layers_A": 2.21, "their_ranges_of_heights_A": [0.33, 0.53], "pairs_of_the_two_materials": {"N-Cu": {"shortest_A": 3.4}, "Ta-Cu": {"shortest_A": 2.46, "within_3.32_A": {"per_nm2": 49.3, "mean_A": 2.81}}}, "atoms_at_the_interface": {"TaN": {"Ta": {"atoms": 9, "mean_bader_charge_e": 1.27}}, "upper Cu": {"Cu": {"atoms": 13, "mean_bader_charge_e": -0.25}}}}, "the leads' deeper relaxed planes": {"lower Cu": {"Cu": {"atoms": 26, "mean_bader_charge_e": 0.0}}, "upper Cu": {"Cu": {"atoms": 26, "mean_bader_charge_e": 0.0}}}, "net_bader_charge_e_per_nm2": {"lower Cu": -5.0, "TaN": 9.5, "upper Cu": -4.5}}, "notes": ["These values are for the TaN's ideal Ta face. The lowest form that we found with N moved out from beneath such a face (2 N at the lower face and 2 N at the upper face, where each plane has 9 sites) is 0.63 J/m² lower in r²SCAN (8% of the two interfaces' summed works). Its resistance in fΩ m² is 3.26 in r²SCAN, 3.02 in PBEsol and 3.39 in LAK. Parting that form where it has such N takes 3.08 and 3.06 J/m² in r²SCAN, counted to bare TaN that keeps the moved N, and not to the ideal bare face, which mostly lies higher. That form also has the other twin and another number of atoms at a conductor's face."], "structure": {"about": "The relaxed slab. Its first 26 atoms and its next 26 are perfect crystal, which the lower and the upper lead continue.", "cell_A": [[9.1866, 0.0, 0.0], [-4.5933, 7.9558, 0.0], [0.0, 0.0, 42.0]], "atoms_A": [["Cu", 4.947, 4.08, 8.553], ["Cu", 4.24, 6.528, 8.553], ["Cu", 8.127, 1.02, 8.553], ["Cu", -1.767, 3.468, 8.553], ["Cu", -2.473, 5.916, 8.553], ["Cu", 1.413, 0.408, 8.553], ["Cu", 0.707, 2.856, 8.553], ["Cu", 0.0, 5.304, 8.553], ["Cu", -0.707, 7.752, 8.553], ["Cu", 3.18, 2.244, 8.553], ["Cu", 2.473, 4.692, 8.553], ["Cu", 1.767, 7.14, 8.553], ["Cu", 5.653, 1.632, 8.553], ["Cu", 3.887, 5.1, 6.5], ["Cu", 3.18, 7.548, 6.5], ["Cu", 7.067, 2.04, 6.5], ["Cu", 6.36, 4.488, 6.5], ["Cu", -3.533, 6.936, 6.5], ["Cu", 0.353, 1.428, 6.5], ["Cu", -0.353, 3.876, 6.5], ["Cu", -1.06, 6.324, 6.5], ["Cu", 2.827, 0.816, 6.5], ["Cu", 2.12, 3.264, 6.5], ["Cu", 1.413, 5.712, 6.5], ["Cu", 5.3, 0.204, 6.5], ["Cu", 4.593, 2.652, 6.5], ["Cu", 3.781, 5.972, 32.953], ["Cu", 7.668, 0.464, 32.953], ["Cu", 6.961, 2.912, 32.953], ["Cu", -2.932, 5.36, 32.953], ["Cu", -3.639, 7.808, 32.953], ["Cu", 0.248, 2.3, 32.953], ["Cu", -0.459, 4.748, 32.953], ["Cu", -1.165, 7.196, 32.953], ["Cu", 2.721, 1.688, 32.953], ["Cu", 2.014, 4.136, 32.953], ["Cu", 1.308, 6.584, 32.953], ["Cu", 5.194, 1.076, 32.953], ["Cu", 4.488, 3.524, 32.953], ["Cu", 4.841, 4.952, 35.006], ["Cu", 4.134, 7.4, 35.006], ["Cu", 8.021, 1.892, 35.006], ["Cu", -1.872, 4.34, 35.006], ["Cu", -2.579, 6.788, 35.006], ["Cu", 1.308, 1.28, 35.006], ["Cu", 0.601, 3.728, 35.006], ["Cu", -0.106, 6.176, 35.006], ["Cu", 3.781, 0.668, 35.006], ["Cu", 3.074, 3.116, 35.006], ["Cu", 2.368, 5.564, 35.006], ["Cu", 6.254, 0.056, 35.006], ["Cu", 5.548, 2.504, 35.006], ["Cu", 8.599, 0.864, 14.715], ["Cu", -1.708, 3.255, 14.808], ["Cu", -2.799, 5.534, 14.742], ["Cu", -2.934, 7.942, 14.696], ["Cu", 0.794, 2.943, 14.795], ["Cu", -0.206, 5.286, 14.792], ["Cu", -0.502, 7.666, 14.714], ["Cu", 3.027, 2.07, 14.714], ["Cu", 1.988, 7.491, 14.666], ["Cu", 5.563, 1.799, 14.709], ["Cu", 4.449, 4.065, 14.669], ["Cu", 2.258, 5.064, 14.669], ["Cu", 7.128, 1.956, 12.706], ["Cu", 6.306, 4.354, 12.663], ["Cu", -3.576, 6.861, 12.639], ["Cu", 0.47, 1.433, 12.644], ["Cu", -0.366, 3.855, 12.698], ["Cu", -1.17, 6.277, 12.699], ["Cu", 2.849, 0.767, 12.622], ["Cu", 2.129, 3.336, 12.695], ["Cu", 1.306, 5.807, 12.626], ["Cu", 5.294, 0.239, 12.62], ["Cu", 4.539, 2.628, 12.616], ["Cu", 3.827, 5.146, 12.616], ["Cu", 3.235, 7.544, 12.611], ["Cu", 6.014, 3.018, 10.602], ["Cu", 5.296, 5.48, 10.594], ["Cu", 0.007, -0.003, 10.588], ["Cu", -0.702, 2.436, 10.619], ["Cu", -1.427, 4.871, 10.621], ["Cu", -2.137, 7.33, 10.595], ["Cu", 1.782, 1.854, 10.596], ["Cu", 1.043, 4.286, 10.617], ["Cu", 0.304, 6.733, 10.59], ["Cu", 4.23, 1.216, 10.569], ["Cu", 3.528, 3.671, 10.592], ["Cu", 2.802, 6.118, 10.584], ["Cu", 6.71, 0.598, 10.592], ["Ta", 1.209, 1.233, 16.921], ["Ta", 4.211, 1.173, 16.871], ["Ta", 7.216, 1.184, 16.828], ["Ta", 4.184, 6.465, 16.4], ["Ta", -1.856, 6.551, 16.897], ["Ta", 1.135, 6.474, 16.857], ["Ta", 2.705, 3.805, 16.839], ["Ta", 5.758, 3.784, 16.855], ["Ta", -0.341, 3.852, 17.035], ["N", -3.626, 7.262, 17.833], ["N", -0.243, 7.456, 18.223], ["N", 2.775, 7.346, 18.014], ["N", 4.241, 4.79, 18.014], ["N", -2.027, 4.761, 18.056], ["N", 1.374, 4.818, 18.19], ["N", 2.833, 2.137, 18.235], ["N", 5.726, 2.073, 18.147], ["N", -0.437, 1.943, 18.06], ["Ta", 8.912, 0.234, 19.378], ["Ta", 2.604, 0.247, 19.284], ["Ta", 5.912, 0.407, 19.513], ["Ta", 2.925, 5.723, 19.457], ["Ta", 5.742, 5.706, 19.379], ["Ta", -0.363, 5.569, 19.258], ["Ta", 1.13, 2.972, 19.268], ["Ta", 4.374, 3.065, 19.54], ["Ta", 7.323, 2.978, 19.371], ["N", 4.434, 6.641, 20.91], ["N", -1.777, 6.557, 20.714], ["N", 1.161, 6.47, 20.472], ["N", 2.624, 3.843, 20.59], ["N", 6.048, 4.01, 20.82], ["N", -0.268, 3.89, 20.7], ["N", 1.276, 1.281, 20.713], ["N", 4.151, 1.136, 20.55], ["N", 7.562, 1.32, 20.807], ["Ta", 2.677, 7.4, 21.93], ["Ta", -3.227, 7.547, 22.137], ["Ta", -0.11, 7.445, 21.999], ["Ta", 1.318, 4.926, 21.998], ["Ta", 4.292, 4.732, 21.861], ["Ta", -1.618, 4.898, 22.119], ["Ta", -0.124, 2.185, 22.132], ["Ta", 2.883, 2.179, 22.018], ["Ta", 5.806, 2.09, 21.859], ["N", 2.895, 5.73, 23.312], ["N", 5.832, 5.654, 23.177], ["N", -0.052, 5.803, 23.494], ["N", 1.446, 3.212, 23.33], ["N", 4.469, 3.092, 23.259], ["N", 7.353, 3.018, 23.172], ["N", 8.823, 0.339, 23.211], ["N", 3.037, 0.39, 23.333], ["N", 5.962, 0.436, 23.35], ["Ta", 1.458, 6.65, 24.71], ["Ta", 4.477, 6.638, 24.562], ["Ta", -1.758, 6.55, 24.502], ["Ta", -0.214, 3.906, 24.498], ["Ta", 2.978, 3.973, 24.58], ["Ta", 5.979, 3.987, 24.542], ["Ta", 7.5, 1.366, 24.574], ["Ta", 1.355, 1.308, 24.377], ["Ta", 4.423, 1.383, 24.555], ["Cu", 5.67, 1.101, 26.794], ["Cu", 4.599, 3.376, 26.722], ["Cu", 3.574, 5.631, 26.783], ["Cu", 7.88, 0.118, 26.776], ["Cu", 7.127, 3.072, 26.724], ["Cu", -3.114, 5.454, 26.718], ["Cu", -3.447, 7.833, 26.649], ["Cu", 0.173, 2.195, 26.641], ["Cu", -0.685, 5.142, 26.763], ["Cu", -0.92, 7.585, 26.683], ["Cu", 2.697, 1.897, 26.632], ["Cu", 1.592, 4.196, 26.711], ["Cu", 1.286, 6.602, 27.162], ["Cu", 6.324, 0.085, 28.987], ["Cu", 5.596, 2.535, 28.857], ["Cu", 4.854, 4.926, 28.844], ["Cu", 4.222, 7.323, 28.85], ["Cu", 8.027, 1.851, 28.777], ["Cu", -1.901, 4.379, 28.847], ["Cu", -2.512, 6.831, 28.773], ["Cu", 1.327, 1.304, 28.763], ["Cu", 0.504, 3.733, 28.826], ["Cu", -0.152, 6.216, 28.982], ["Cu", 3.836, 0.774, 28.815], ["Cu", 3.044, 3.174, 28.765], ["Cu", 2.367, 5.525, 28.974], ["Cu", 2.753, 6.996, 30.944], ["Cu", 6.624, 1.517, 30.93], ["Cu", 5.907, 3.94, 30.918], ["Cu", 5.224, 6.382, 30.9], ["Cu", -0.09, 0.88, 30.867], ["Cu", -0.819, 3.316, 30.892], ["Cu", -1.54, 5.773, 30.931], ["Cu", 2.375, 0.279, 30.865], ["Cu", 1.663, 2.718, 30.863], ["Cu", 0.948, 5.15, 30.939], ["Cu", 0.245, 7.637, 30.939], ["Cu", 4.132, 2.124, 30.888], ["Cu", 3.45, 4.535, 30.924]]}, "forms_with_N_moved_into_an_interface": {"method": "A separate search moved N from the plane just beneath either Ta face into the interface, and left vacancies. An N counts as moved if it ends beyond the outer Ta plane's mean height. In 225 relaxations, the learned potentials PET-MAD-XS and PET-MAD varied how many moved, their places and the crystals' translation. r²SCAN relaxed their lowest form for 4 counts of moved N. The share between the two faces is the potentials' choice, and an energy covers both. N wasn't taken from deeper planes or dissolved in a neighbour, so a lower form may well exist, and no barrier was calculated. The single points, transmissions and partings are made as for the given form, and the last two only where this one is lower.", "r²SCAN_energy_over_the_lowest_ideal_form_on_the_relaxations'_k_points_J_m2": {"0 N at the lower face and 1 at the upper": -0.09, "2 N at the lower face and 1 at the upper": -0.43, "2 N at the lower face and 2 at the upper": -0.63, "3 N at the lower face and 2 at the upper": -0.57}, "the_lowest": {"form": "At lower Cu | TaN, 2 N, for a plane's 9, lie 1.0 Å beyond the mean height of the TaN's outer Ta plane, and 2.0 to 2.1 Å from the nearest atom (Cu) of the other material. At TaN | upper Cu, 2 N, for a plane's 9, lie 1.0 Å beyond the mean height of the TaN's outer Ta plane, and 2.0 to 2.1 Å from the nearest atom (Cu) of the other material. That form also has the other twin and another number of atoms at a conductor's face.", "atoms_added_to_the_lower_and_the_upper_lead's_perfect_face": [0, 0], "single_point_energy_over_the_given_form_J_m2": {"r²SCAN": -0.63, "PBEsol": -0.33, "RPBE": -0.47}, "specific_resistance_fOhm_m2": {"r²SCAN": 3.26, "PBEsol": 3.02, "LAK": 3.39}, "work_of_adhesion_with_the_moved_N_left_on_the_TaN_J_m2": {"lower Cu | TaN": {"r²SCAN": 3.08, "PBEsol": 3.3, "RPBE": 2.33}, "TaN | upper Cu": {"r²SCAN": 3.06, "PBEsol": 3.29, "RPBE": 2.32}}, "notes": ["Its work is counted to a bare face that keeps that N, whereas the given form's is counted to the ideal one. So it can be the smaller though this stack is lower, and a cut that takes the N from the TaN wasn't tried.", "The TaN's distortion and the other material's face can change too, so the changes in energy and resistance needn't be the moved N's alone."], "structure": {"about": "The relaxed slab. Its first 26 atoms and its next 26 are perfect crystal, which the lower and the upper lead continue.", "cell_A": [[9.1866, 0.0, 0.0], [-4.5933, 7.9558, 0.0], [0.0, 0.0, 42.0]], "atoms_A": [["Cu", 4.947, 4.08, 8.553], ["Cu", 4.24, 6.528, 8.553], ["Cu", 8.127, 1.02, 8.553], ["Cu", -1.767, 3.468, 8.553], ["Cu", -2.473, 5.916, 8.553], ["Cu", 1.413, 0.408, 8.553], ["Cu", 0.707, 2.856, 8.553], ["Cu", 0.0, 5.304, 8.553], ["Cu", -0.707, 7.752, 8.553], ["Cu", 3.18, 2.244, 8.553], ["Cu", 2.473, 4.692, 8.553], ["Cu", 1.767, 7.14, 8.553], ["Cu", 5.653, 1.632, 8.553], ["Cu", 3.887, 5.1, 6.5], ["Cu", 3.18, 7.548, 6.5], ["Cu", 7.067, 2.04, 6.5], ["Cu", 6.36, 4.488, 6.5], ["Cu", -3.533, 6.936, 6.5], ["Cu", 0.353, 1.428, 6.5], ["Cu", -0.353, 3.876, 6.5], ["Cu", -1.06, 6.324, 6.5], ["Cu", 2.827, 0.816, 6.5], ["Cu", 2.12, 3.264, 6.5], ["Cu", 1.413, 5.712, 6.5], ["Cu", 5.3, 0.204, 6.5], ["Cu", 4.593, 2.652, 6.5], ["Cu", 4.935, 2.315, 33.205], ["Cu", 1.048, 7.823, 33.205], ["Cu", 1.755, 5.375, 33.205], ["Cu", 2.462, 2.927, 33.205], ["Cu", 3.168, 0.479, 33.205], ["Cu", -0.718, 5.987, 33.205], ["Cu", -0.012, 3.539, 33.205], ["Cu", 0.695, 1.091, 33.205], ["Cu", -3.192, 6.599, 33.205], ["Cu", 6.702, 4.151, 33.205], ["Cu", 7.408, 1.703, 33.205], ["Cu", 3.522, 7.211, 33.205], ["Cu", 4.228, 4.763, 33.205], ["Cu", 3.875, 3.335, 35.258], ["Cu", 4.582, 0.887, 35.258], ["Cu", 0.695, 6.395, 35.258], ["Cu", 1.402, 3.947, 35.258], ["Cu", 2.108, 1.499, 35.258], ["Cu", -1.778, 7.007, 35.258], ["Cu", -1.072, 4.559, 35.258], ["Cu", -0.365, 2.111, 35.258], ["Cu", -4.252, 7.619, 35.258], ["Cu", 5.642, 5.171, 35.258], ["Cu", 6.348, 2.723, 35.258], ["Cu", 7.055, 0.275, 35.258], ["Cu", 3.168, 5.783, 35.258], ["Cu", 7.919, 1.022, 14.735], ["Cu", -1.795, 3.62, 14.545], ["Cu", -2.37, 6.063, 14.735], ["Cu", 1.225, 0.396, 14.816], ["Cu", 0.57, 2.734, 14.545], ["Cu", 0.156, 5.22, 14.542], ["Cu", -0.544, 7.602, 14.77], ["Cu", 2.98, 2.135, 14.759], ["Cu", 2.557, 4.488, 14.759], ["Cu", 1.842, 6.968, 14.822], ["Cu", 5.669, 1.822, 14.764], ["Cu", 5.039, 4.209, 14.826], ["Cu", 4.231, 6.505, 14.864], ["Cu", 7.037, 2.061, 12.633], ["Cu", 6.322, 4.532, 12.614], ["Cu", -3.552, 6.919, 12.684], ["Cu", 0.317, 1.362, 12.611], ["Cu", -0.358, 3.864, 12.523], ["Cu", -1.026, 6.315, 12.635], ["Cu", 2.817, 0.749, 12.707], ["Cu", 2.1, 3.22, 12.639], ["Cu", 1.474, 5.701, 12.615], ["Cu", 5.341, 0.213, 12.712], ["Cu", 4.545, 2.671, 12.711], ["Cu", 3.882, 5.101, 12.693], ["Cu", 3.185, 7.528, 12.687], ["Cu", 5.988, 3.054, 10.598], ["Cu", 5.285, 5.505, 10.592], ["Cu", 4.588, 7.934, 10.592], ["Cu", -0.715, 2.42, 10.569], ["Cu", -1.431, 4.899, 10.569], ["Cu", -2.128, 7.334, 10.611], ["Cu", 1.769, 1.814, 10.599], ["Cu", 1.076, 4.28, 10.57], ["Cu", 0.358, 6.733, 10.599], ["Cu", 4.237, 1.216, 10.637], ["Cu", 3.532, 3.666, 10.613], ["Cu", 2.835, 6.116, 10.593], ["Cu", 6.71, 0.599, 10.612], ["Ta", -0.394, 5.619, 17.105], ["Ta", 2.724, 5.668, 17.039], ["Ta", 5.724, 5.637, 17.028], ["Ta", 7.298, 2.948, 17.115], ["Ta", 1.177, 2.989, 17.12], ["Ta", 4.226, 2.972, 17.104], ["Ta", 5.748, 0.329, 17.109], ["Ta", 8.833, 0.282, 17.022], ["Ta", 2.702, 0.331, 17.108], ["N", -0.363, 3.844, 16.053], ["N", 2.741, 3.92, 18.384], ["N", 5.721, 3.912, 18.378], ["N", 7.32, 1.137, 18.365], ["N", 1.134, 1.154, 18.361], ["N", 4.227, 1.211, 16.057], ["N", 1.194, 6.499, 18.336], ["N", 4.232, 6.491, 18.296], ["N", -1.951, 6.508, 18.348], ["Ta", -1.761, 4.661, 19.469], ["Ta", 1.023, 4.664, 19.473], ["Ta", 4.223, 4.831, 19.76], ["Ta", 5.638, 2.019, 19.484], ["Ta", -0.367, 2.218, 19.471], ["Ta", 2.814, 2.02, 19.483], ["Ta", -0.369, 7.511, 19.483], ["Ta", 2.76, 7.299, 19.648], ["Ta", -3.505, 7.302, 19.658], ["N", 7.244, 2.971, 20.865], ["N", 1.205, 2.968, 20.864], ["N", 4.231, 2.889, 20.894], ["N", 5.797, 0.338, 20.888], ["N", 8.81, 0.42, 20.858], ["N", 2.651, 0.34, 20.888], ["N", -0.368, 5.633, 20.877], ["N", 2.446, 5.634, 20.88], ["N", -3.183, 5.631, 20.874], ["Ta", 5.689, 3.965, 22.104], ["Ta", -0.369, 3.755, 22.268], ["Ta", 2.767, 3.962, 22.095], ["Ta", 4.222, 1.091, 22.282], ["Ta", 7.404, 1.289, 22.268], ["Ta", 1.042, 1.289, 22.268], ["Ta", -1.76, 6.6, 22.282], ["Ta", 1.024, 6.605, 22.286], ["Ta", 4.226, 6.434, 21.992], ["N", 5.721, 2.171, 23.388], ["N", -0.372, 2.1, 25.687], ["N", 2.721, 2.155, 23.392], ["N", -0.375, 7.423, 25.712], ["N", 2.728, 7.355, 23.376], ["N", -3.477, 7.345, 23.368], ["N", -1.931, 4.766, 23.418], ["N", 1.212, 4.758, 23.404], ["N", 4.217, 4.777, 23.454], ["Ta", 4.208, 3.028, 24.725], ["Ta", 7.293, 2.979, 24.643], ["Ta", 1.152, 2.98, 24.644], ["Ta", 2.678, 0.318, 24.636], ["Ta", 5.742, 0.362, 24.641], ["Ta", 8.819, 0.338, 24.649], ["Ta", 5.726, 5.597, 24.71], ["Ta", -0.343, 5.647, 24.653], ["Ta", 2.724, 5.629, 24.72], ["Cu", 3.432, 7.068, 26.921], ["Cu", 4.218, 4.762, 26.876], ["Cu", 5.111, 2.267, 27.006], ["Cu", 1.075, 7.667, 27.213], ["Cu", 1.616, 5.229, 27.007], ["Cu", 2.608, 2.931, 26.931], ["Cu", 3.261, 0.586, 27.214], ["Cu", -0.887, 6.024, 27.217], ["Cu", -0.195, 3.642, 27.006], ["Cu", 0.856, 1.192, 27.018], ["Cu", -3.267, 6.782, 26.985], ["Cu", 6.606, 4.274, 26.925], ["Cu", 7.397, 1.501, 27.014], ["Cu", 7.066, 0.25, 29.132], ["Cu", 3.131, 5.745, 29.039], ["Cu", 3.916, 3.326, 29.039], ["Cu", 4.633, 0.891, 29.188], ["Cu", 0.661, 6.335, 29.19], ["Cu", 1.379, 3.895, 29.076], ["Cu", 2.109, 1.526, 29.137], ["Cu", -1.826, 7.055, 29.189], ["Cu", -1.11, 4.548, 29.134], ["Cu", -0.374, 2.111, 29.082], ["Cu", -4.295, 7.654, 29.068], ["Cu", 5.619, 5.218, 29.035], ["Cu", 6.389, 2.733, 29.074], ["Cu", 6.007, 1.3, 31.183], ["Cu", 2.112, 6.79, 31.165], ["Cu", 2.811, 4.344, 31.122], ["Cu", 3.52, 1.915, 31.166], ["Cu", -0.371, 7.41, 31.195], ["Cu", 0.336, 4.941, 31.183], ["Cu", 1.038, 2.512, 31.166], ["Cu", 1.732, 0.077, 31.184], ["Cu", -2.15, 5.571, 31.165], ["Cu", -1.427, 3.122, 31.165], ["Cu", 8.465, 0.684, 31.162], ["Cu", 4.57, 6.189, 31.12], ["Cu", 5.287, 3.745, 31.122]]}}}, "run_times": ["r²SCAN relaxation of a bulk crystal, in our DFT code, 2 runs (1 to 2 atoms): 4 to 6 s each on 8 vCPUs (AMD EPYC).", "r²SCAN relaxation of the bulk crystals on their common plane lattice, in our DFT code (2 atoms): 31 s on 8 vCPUs (AMD EPYC).", "search for the stack's forms with the learned potentials PET-MAD-XS and PET-MAD, 2 runs (193 atoms): 841 to 1,085 s each on 16 vCPUs (AMD EPYC, Intel Xeon).", "r²SCAN relaxation of the stack, in our DFT code, 5 runs (191 to 193 atoms): 55 to 68 s each on one H200.", "r²SCAN single point of a strained bulk crystal, in our DFT code (1 atoms): 18 s on 8 vCPUs (AMD EPYC).", "r²SCAN single point, in our DFT code, 5 runs (65 to 193 atoms): 37 to 170 s each on one H200.", "r²SCAN relaxation of one of the parted halves, in our DFT code, 4 runs (65 to 128 atoms): 12 to 47 s each on one H200.", "PBEsol relaxation of a bulk crystal, in our DFT code (1 atoms): 6 s on 8 vCPUs (AMD EPYC).", "PBEsol single point, in our DFT code, 4 runs (65 to 192 atoms): 21 to 78 s each on one H200.", "RPBE relaxation of a bulk crystal, in our DFT code (1 atoms): 6 s on 8 vCPUs (AMD EPYC).", "RPBE single point, in our DFT code, 5 runs (65 to 192 atoms): 23 to 82 s each on one H200.", "PBEsol single point, in our DFT code, 4 runs (128 to 193 atoms): 50 to 78 s each on one H100.", "PBEsol single point of a strained bulk crystal, in our DFT code (1 atoms): 11 s on 16 vCPUs (AMD EPYC).", "RPBE single point of a strained bulk crystal, in our DFT code (1 atoms): 15 s on 16 vCPUs (AMD EPYC).", "r²SCAN single point, in our DFT code, 2 runs (65 atoms): 780 to 801 s each on 16 vCPUs (AMD EPYC).", "r²SCAN transmission in our DFT code, 2 runs (322 to 323 atoms): 169 to 174 s each on one H200.", "PBEsol transmission in our DFT code (322 atoms): 152 s on one H200.", "LAK transmission in our DFT code (322 atoms): 198 s on one H200.", "search for forms with N moved into an interface with the learned potentials PET-MAD-XS and PET-MAD (193 atoms): 843 s on 16 vCPUs (AMD EPYC).", "r²SCAN relaxation of the stack, in our DFT code, 4 runs (193 atoms): 37 to 54 s each on one H100.", "r²SCAN single point, in our DFT code, 3 runs (128 to 193 atoms): 117 to 153 s each on one H100.", "RPBE single point, in our DFT code, 3 runs (128 to 193 atoms): 56 to 79 s each on one H100.", "r²SCAN relaxation of one of the parted halves, in our DFT code, 3 runs (65 to 128 atoms): 12 to 30 s each on one H100.", "PBEsol single point, in our DFT code (65 atoms): 429 s on 16 vCPUs (AMD EPYC).", "RPBE single point, in our DFT code (65 atoms): 398 s on 16 vCPUs (AMD EPYC).", "r²SCAN transmission in our DFT code (323 atoms): 195 s on one H100.", "PBEsol transmission in our DFT code (323 atoms): 171 s on one H100.", "LAK transmission in our DFT code (323 atoms): 222 s on one H100."]}